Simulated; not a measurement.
{"formula": "TmVO4", "space_group": "I4_1/amd", "property": "lattice thermal conductivity", "of": {"temperature_K": 600}, "method": {"name": "the phonons' Boltzmann equation with three-phonon, four-phonon and isotope scattering, and wave-like tunnelling between branches, on forces from r²SCAN", "program": "Our DFT code, phono3py 4.13 and FourPhonon 1.3, with our own scripts for the force constants", "known_error": "In our test of r²SCAN near 300 K on 7 crystals with such strongly damped phonons, it was typically a factor of 1.4 from the measured value, and mostly too low."}, "notes": ["The crystal is taken as perfectly ordered, and any mixing of its elements on one kind of site, as in a solid solution, would usually lower the conductivity, and greatly if their masses differ widely.", "The conductivity is a mean over directions, for the perfect lattice as it is at 0 K, whether or not that survives to this temperature.", "The force constants were fitted to the forces in 76 randomly displaced supercells, with Born charges found by perturbation theory in our DFT code with r²SCAN.", "The strongest bonds set the cubic forces' share, which says little of a loosely held atom.", "The carriers' medians are weighted by the heat that each mode carries, and that of the free path needn't be the product of the other two. These medians follow whichever modes still carry the heat, so more scattering can raise them.", "Branches are counted from the lowest at each wavevector.", "The phonons' mesh has 686 wavevectors, and a listed mode's share of the heat is that of all its equivalent wavevectors together. The modes nearest Γ also stand for the longer waves that the mesh misses, so their shares, and those of the lowest frequencies, depend on the mesh.", "Tunnelling between branches is in the conductivity, and is left out of the shares of the heat and of the medians.", "The 4f levels of Tm, which scatter phonons and hold heat in a real crystal, are left out.", "Wavevectors q are in the reciprocal axes of the conventional cell.", "Our tests of these vibrations against measurement had no crystal with a partly filled 4f shell in the core.", "The remaining notes are on the crystal's structure and ground state.", "Tm is calculated as trivalent, with its 4f electrons held in the core, so their moment and levels are left out. Its PAW file is pslibrary's, regenerated with an added f projector that was set by agreement with VASP.", "Tm's empty 4f level may really lie below the conduction band, and narrow the gap.", "The gap in r²SCAN is usually too narrow, unless a real 4f level lies inside it."], "caution": "Some of these results are doubtful; see the notes after them.", "structure": {"origin_choice": 2, "cell": {"a": 7.026, "c": 6.214}, "sites": [["Tm", "4a", 0, 0.75, 0.125], ["V", "4b", 0, 0.25, 0.375], ["O", "16h", 0, 0.0639, 0.199]], "relaxed_in": "r²SCAN", "starting_structure": "a calculated one from the Materials Project"}, "values": {"conductivity_W_per_m_K": 3.8, "conductivity_by_axis_W_per_m_K": {"a": 3.5, "b": 3.5, "c": 4.4}, "isotopically_pure_conductivity_W_per_m_K": 3.8, "conductivity_in_100_nm_grains_W_per_m_K": 3.1, "conductivity_by_axis_within_one_100_nm_grain_W_per_m_K": {"a": 2.9, "b": 2.9, "c": 3.8}, "frequency_below_which_heat_is_carried_in_100_nm_grains_cm-1": {"50%": 75, "90%": 331}, "percent_of_heat_by_the_lowest_three_branches_in_100_nm_grains": 68, "lattice_thermal_diffusivity_mm2_per_s": 1.3, "isochoric_heat_capacity_MJ_per_m3_K": 2.94, "heat_carriers": {"median_free_path_nm": 13, "median_speed_km_per_s": 2.9, "median_lifetime_ps": 4.0, "percent_of_heat_capacity_that_carries_half_the_heat": 1.3}, "frequency_below_which_heat_is_carried_cm-1": {"50%": 67, "90%": 312}, "percent_of_heat_by_frequency_cm-1": {"0 to 50": 29, "50 to 100": 43, "100 to 150": 11, "150 to 200": 4, "200 to 250": 1, "250 to 300": 1, "300 to 350": 3, "350 to 400": 2, "400 to 450": 0, "over 450": 5}, "percent_of_heat_by_branch": {"1": 32, "2": 23, "3": 19, "4": 1, "5": 2, "6": 4, "7 to 36": 19}, "modes_that_carry_the_most_heat": [{"branch": 1, "at": "q = (1/7, 0, 0)", "equivalent_wavevectors": 4, "frequency_cm-1": 13, "speed_km_per_s": 1.9, "lifetime_ps": 150, "percent_of_heat": 4.2}, {"branch": 3, "at": "q = (1/7, 0, 1/7)", "equivalent_wavevectors": 8, "frequency_cm-1": 65, "speed_km_per_s": 6.2, "lifetime_ps": 5.8, "percent_of_heat": 3.5}, {"branch": 3, "at": "q = (1/7, 0, 0)", "equivalent_wavevectors": 4, "frequency_cm-1": 44, "speed_km_per_s": 6.3, "lifetime_ps": 10, "percent_of_heat": 3.3}, {"branch": 3, "at": "q = (1/7, 1/7, 1/7)", "equivalent_wavevectors": 8, "frequency_cm-1": 72, "speed_km_per_s": 5.8, "lifetime_ps": 5.4, "percent_of_heat": 2.5}, {"branch": 1, "at": "q = (1/7, 0, 1/7)", "equivalent_wavevectors": 8, "frequency_cm-1": 26, "speed_km_per_s": 2.6, "lifetime_ps": 21, "percent_of_heat": 2.3}, {"branch": 2, "at": "q = (1/7, 0, 1/7)", "equivalent_wavevectors": 8, "frequency_cm-1": 41, "speed_km_per_s": 4.0, "lifetime_ps": 9.0, "percent_of_heat": 2.2}, {"branch": 3, "at": "q = (1/7, 1/7, 0)", "equivalent_wavevectors": 4, "frequency_cm-1": 52, "speed_km_per_s": 5.2, "lifetime_ps": 11, "percent_of_heat": 2.2}, {"branch": 2, "at": "q = (1/7, 0, 0)", "equivalent_wavevectors": 4, "frequency_cm-1": 20, "speed_km_per_s": 2.9, "lifetime_ps": 31, "percent_of_heat": 2.1}], "heat_capacity_weighted_anharmonic_linewidth_percent_of_frequency": 4.7, "cubic_forces_at_classical_thermal_displacements_percent_of_harmonic": 19, "four_phonon_percent_of_heat_carrying_phonons_scattering": 12, "tunnelling_percent_of_conductivity": 13}, "ground_state": {"method": "r²SCAN", "program": "our DFT code", "energy_above_hull_meV_per_atom": 0, "magnetic_order_without_4f_moments": "none"}, "notes_on_the_results": {"notes": ["The conductivity would be 15% higher without four-phonon scattering, and 1% higher in the relaxation-time approximation.", "Our own correction for the longest sound waves, which phono3py's mesh samples poorly, gives 10% of the conductivity.", "The grains' walls are taken to scatter every phonon. The conductivity in grains includes 0.50 W/(m K) of tunnelling, which was calculated again with the walls' scattering added to the modes' widths. The values by axis within one grain include tunnelling.", "Tunnelling isn't calculated again for the mean values without four-phonon scattering and with one isotope of each element, but is held at 0.50 W/(m K).", "By the fitted force constants, the lowest optical mode at Γ is 95 cm⁻¹, moving the atoms mostly perpendicular to c, with 100% of its kinetic energy on O; and the lowest mode of the waves that double the cell, at the zone-boundary point q = (0, 0, 1), is 56 cm⁻¹, moving the atoms mostly perpendicular to c, with 66% of its kinetic energy on Tm, 17% on O and 17% on V. A mode can be low because its atoms are heavy, so these shares needn't show which atom is held most loosely.", "At 600 K its phonons are strongly damped. Heat then also shifts their frequencies, which is left out, and can change the value by a third or more.", "A separate calculation of its harmonic spectrum, by frozen waves, found no imaginary mode at its own wavevectors."]}, "run_times": {"this_property": ["Drawing of randomly displaced supercells: 2 s on 4 vCPUs (Intel Xeon).", "Our DFT code, r²SCAN single point, 38 runs: from 18 s (48 atoms, 4 k-points) to 31 s (48 atoms, 2×2×2 k-mesh) on 4 vCPUs (AMD EPYC), summing to 16 min.", "Our DFT code, r²SCAN single point, 42 runs: from 9 s (48 atoms, 12 k-points) to 24 s (60 atoms, 12 k-points) on 16 vCPUs, summing to 10 min.", "Our DFT code, r²SCAN DFPT permittivity and Born charges with their ground state (12 atoms, 4×4×4 k-mesh): 91 s on 4 vCPUs (AMD EPYC).", "phono3py and FourPhonon, phonon Boltzmann transport with three-phonon scattering and randomly sampled four-phonon processes, after a fit of force constants to given forces (12 atoms, 686 three-phonon q-points): 3.0 min on 16 vCPUs (AMD EPYC).", "Together these used 4.8 vCPU-hours."]}}